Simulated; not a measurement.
{"formula": "Cr2O3", "space_group": "R-3", "property": "effective masses", "method": {"name": "r²SCAN+U without spin–orbit coupling or phonons, as the bare bands' conductivity masses, averaged over each edge's carriers at 300 K", "program": "The DFT code and BoltzTraP2 26.3.1"}, "notes": ["A carrier's mass is the harmonic mean over directions.", "The distance to the next band is the least at one k-point, among the states within 0.1 eV of the edge.", "A density-of-states mass is that of one band with both spins which would hold as many carriers.", "The moments are held in their order, which a real crystal may have lost at 300 K. Another order, even of nearly the same energy, can halve or double a heavy mass.", "These masses can depend strongly on the U, and with the same U two codes differed by a quarter in one of our tests. Real carriers in such a crystal may hop as small polarons, which are left out.", "Coordinates of k are in the reciprocal axes of the conventional cell.", "The remaining notes are on the crystal's structure and ground state.", "A non-collinear magnetic order, of which none was calculated, may be lower.", "In our tests on oxides, the gap in r²SCAN with a U missed measured ones by 0.5 eV on average, and was about as often too wide as too narrow.", "r²SCAN+U can choose the wrong magnetic order, or give one to a crystal that really has none."], "caution": "Some of these results are doubtful; see the notes after them.", "values": {"electron_mass_mₑ": 2.8, "electron_masses_by_direction_mₑ": {"in the ab plane": 2.7, "along c": 2.9}, "electron_density_of_states_mass_mₑ": 4.2, "effective_density_of_conduction_states_at_300_K_per_cm3": 2.2e+20, "conduction_bottom_at": "Γ", "distance_to_the_next_conduction_band_of_its_spin_eV": 0.0, "distance_to_the_conduction_bottom_of_the_other_spin_eV": 0.57, "hole_mass_mₑ": 3.4, "hole_masses_by_direction_mₑ": {"in the ab plane": 2.9, "along c": 4.8}, "hole_density_of_states_mass_mₑ": 4.5, "effective_density_of_valence_states_at_300_K_per_cm3": 2.4e+20, "valence_top_at": "zone-boundary point k = (0, 0.5, 1)", "distance_to_the_next_valence_band_of_its_spin_eV": 0.19, "distance_to_the_valence_top_of_the_other_spin_eV": 0.22}, "structure": {"cell": {"a": 5.036, "c": 14.053}, "sites": [["Cr", "3a", 0, 0, 0], ["Cr", "3b", 0, 0, 0.5], ["Cr", "6c", 0, 0, 0.1845], ["O", "18f", 0.014, 0.3102, 0.0925]], "relaxed_in": "r²SCAN+U (U = 1 eV on Cr)", "starting_structure": "a calculated one from the Materials Project"}, "ground_state": {"method": "r²SCAN+U", "program": "dft", "energy_above_hull_meV_per_atom": 71, "magnetic_order": "ferrimagnetic"}, "notes_on_the_results": {"notes": ["Two bands of one spin meet at the conduction bottom, to within 5 meV.", "The remaining notes are on the crystal's structure and ground state.", "The crystal lies 71 meV per atom above another structure of this formula, a measured one (COD 9015000) in space group R-3c.", "Its opposed Cr moments are equal, as in an antiferromagnet, and it counts as ferrimagnetic only because no symmetry relates their sites."], "on_the_method": {"known_error": "We have no test on magnets or on bands as narrow as its holes', whose masses depend strongly on the functional and the U, and whose real carriers often hop as small polarons."}}, "run_times": {"this_property": ["r²SCAN+U single point with band energies, 5 runs (10 atoms, 432 k-points, spin-polarised): from 16 s (bands at 78 k-points) to 31 s (bands at 320 k-points) on 16 vCPUs (Intel Xeon), summing to 2.0 min.", "BoltzTraP2, band interpolation and Boltzmann transport (10 atoms, 7 bands, 607 irreducible k-points): 8 s on 4 vCPUs (AMD EPYC).", "Together these used 33 vCPU-minutes."]}}